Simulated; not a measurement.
{"formula": "NbMn2B4", "space_group": "Immm", "property": "electric field gradients and quadrupole couplings", "method": {"name": "r²SCAN", "program": "dft", "known_error": "In our tests on 74 crystals, none a known magnet or with a U, 83 quadrupole couplings lay typically 10% from the measured ones, but small ones can be far off, and in four salts with nearly degenerate d orbitals Fe's Mössbauer splittings were mostly 1.6 to 3 times too large."}, "notes": ["The gradients are for atoms at rest. Vzz is the tensor's principal value of largest size. A coupling is the size of eQVzz/h, for the isotope's tabulated quadrupole moment Q (Stone, IAEA, INDC(NDS)-0833, 2021). A site's number counts its element's sites in the structure's order.", "The gradients are those of the magnetic state, whose order, uneven filling of the orbitals or slight distortion can give a site a gradient or an asymmetry that the structure's symmetry forbids. Where it makes a site's atoms differ, the largest is given. An NQR line leaves out the hyperfine field of that order, which would split it.", "The remaining notes are on the crystal's structure and ground state.", "r²SCAN can give a metal moments that are too large, or that the real one lacks, and can choose the wrong order."], "caution": "Some of these results are doubtful; see the notes after them.", "structure": {"cell": {"a": 3.027, "b": 3.166, "c": 12.95}, "sites": [["Nb", "2a", 0, 0, 0], ["Mn", "4j", 0.5, 0, 0.1877], ["B", "4i", 0, 0, 0.4285], ["B", "4j", 0.5, 0, 0.3548]], "relaxed_in": "r²SCAN", "starting_structure": "a calculated one, made by putting other elements into a structure from the Materials Project or the Crystallography Open Database and relaxing it with the learned potential PET-OMat"}, "values": {"sites": {"Nb": {"Vzz_1e21_V_per_m2": -4.0, "asymmetry": 0.69, "isotope": "93Nb", "quadrupole_coupling_size_MHz": 30.9, "highest_NQR_line_MHz": 4.95}, "Mn": {"Vzz_1e21_V_per_m2": -2.76, "asymmetry": 0.45, "isotope": "55Mn", "quadrupole_coupling_size_MHz": 22.1, "highest_NQR_line_MHz": 6.38}, "B1": {"Vzz_1e21_V_per_m2": 0.27, "asymmetry": 0.11, "Vzz_axis": "along c (towards a neighbouring B)", "isotope": "11B", "quadrupole_coupling_size_MHz": 0.267, "highest_NQR_line_MHz": 0.134}, "B2": {"Vzz_1e21_V_per_m2": 0.18, "asymmetry": 0.5, "Vzz_axis": "along b", "isotope": "11B", "quadrupole_coupling_size_MHz": 0.176, "highest_NQR_line_MHz": 0.091}}}, "ground_state": {"method": "r²SCAN", "program": "dft", "energy_above_hull_meV_per_atom": 0, "magnetic_order": "ferromagnetic"}, "notes_on_the_results": {"notes": ["By Löwdin's projections, B1's p orbital along the axis of Vzz holds 0.85 electrons, and the two across it 0.90 each on average; B2's p orbital along the axis of Vzz holds 0.93 electrons, and the two across it 0.91 each on average. These counts move charge from anions to cations, so they compare only between sites with like neighbours, and to about 0.03 electron. In our tests an imbalance of under 0.2 electron followed the gradient poorly.", "At Nb and Mn, a coarser mesh of k-points may change the gradient by up to a quarter, or by 0.04 × 10²¹ V/m² where it is small."]}, "run_times": {"this_property": ["r²SCAN single point with electric field gradients, 2 runs (7 atoms, spin-polarised): 29 s (3,087 k-points) and 60 s (6,561 k-points) on 16 vCPUs (AMD EPYC).", "r²SCAN single point (7 atoms, 1,600 k-points, spin-polarised): 19 s on 16 vCPUs (AMD EPYC).", "Together these used 29 vCPU-minutes."]}}